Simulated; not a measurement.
{"formula": "Ba2CaZn3Ge4", "space_group": "P-4m2", "property": "electric field gradients and quadrupole couplings", "method": {"name": "r²SCAN", "program": "dft", "known_error": "In our tests on 74 crystals, 83 quadrupole couplings of various elements lay typically 10% from the measured ones, and within 25% four times in five, though small ones can be far off."}, "notes": ["The gradients are for atoms at rest. Vzz is the tensor's principal value of largest size. A coupling is the size of eQVzz/h, for the isotope's tabulated quadrupole moment Q (Stone, IAEA, INDC(NDS)-0833, 2021). A site's number counts its element's sites in the structure's order."], "caution": "Some of these results are doubtful; see the notes after them.", "values": {"sites": {"Ba": {"Vzz_1e21_V_per_m2": 5.82, "asymmetry": 0.66, "isotope": "137Ba", "quadrupole_coupling_size_MHz": 33.2, "highest_NQR_line_MHz": 17.8}, "Ca": {"Vzz_1e21_V_per_m2": -1.25, "asymmetry": 0.0, "isotope": "43Ca", "quadrupole_coupling_size_MHz": 1.24, "highest_NQR_line_MHz": 0.265}, "Zn1": {"Vzz_1e21_V_per_m2": 0.1, "asymmetry": 0.0, "Vzz_axis": "along c", "isotope": "67Zn", "quadrupole_coupling_size_MHz": 0.284, "highest_NQR_line_MHz": 0.085}, "Zn2": {"Vzz_1e21_V_per_m2": -1.98, "asymmetry": 0.24, "Vzz_axis": "along c (towards a neighbouring Ge)", "isotope": "67Zn", "quadrupole_coupling_size_MHz": 5.83, "highest_NQR_line_MHz": 1.73}, "Ge1": {"Vzz_1e21_V_per_m2": -15.1, "asymmetry": 0.0, "isotope": "73Ge", "quadrupole_coupling_size_MHz": 71.6, "highest_NQR_line_MHz": 11.9}, "Ge2": {"Vzz_1e21_V_per_m2": -16.1, "asymmetry": 0.0, "isotope": "73Ge", "quadrupole_coupling_size_MHz": 76.4, "highest_NQR_line_MHz": 12.7}, "Ge3": {"Vzz_1e21_V_per_m2": -13.8, "asymmetry": 0.33, "isotope": "73Ge", "quadrupole_coupling_size_MHz": 65.2, "highest_NQR_line_MHz": 10.8}}}, "structure": {"cell": {"a": 4.601, "c": 11.251}, "sites": [["Ba", "2g", 0, 0.5, 0.2643], ["Ca", "1a", 0, 0, 0], ["Zn", "1b", 0.5, 0.5, 0], ["Zn", "2g", 0, 0.5, 0.6225], ["Ge", "1c", 0.5, 0.5, 0.5], ["Ge", "1d", 0, 0, 0.5], ["Ge", "2g", 0, 0.5, 0.8492]], "relaxed_in": "r²SCAN", "starting_structure": "a calculated one from the Alexandria database"}, "ground_state": {"method": "r²SCAN", "program": "dft", "energy_above_hull_meV_per_atom": 115, "magnetic_order": "none"}, "notes_on_the_results": {"notes": ["At Ba, Ca, Ge1, Ge2 and Ge3, a coarser mesh of k-points may change the gradient by up to a quarter, or by 0.04 × 10²¹ V/m² where it is small."]}, "run_times": {"this_property": ["r²SCAN single point with electric field gradients (10 atoms, 1,620 k-points): 26 s on 16 vCPUs (AMD EPYC).", "r²SCAN single point with electric field gradients (10 atoms, 768 k-points): 68 s on 4 vCPUs (AMD EPYC).", "Together these used 11 vCPU-minutes."]}}